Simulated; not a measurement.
{"formula": "AgZnAlF6", "space_group": "P-31c", "property": "point defect", "of": {"defect": "Zn on Ag's site"}, "method": {"name": "DD-RSH-CAM supercell at one k-point, with the atoms held where r²SCAN left them after a search in PBEsol, and corrected for its size", "program": "VASP 6.6.1, with our DFT code for the band gap and the permittivities, and pydefect 0.10.1 for the correction"}, "notes": ["Charges from +1 to −1 were calculated, in a supercell of 72 atoms whose images lie 10.2 Å apart. There, at one mean-value k-point, away from Γ, VASP relaxed ten defect structures with PBEsol, and then, with r²SCAN, the best at each charge that the defect held. A relaxation stops, often at its first step in the second functional, once it is predicted to gain under 4 meV more in the first or 8 meV in the second, and that gain is counted. One that runs out of steps may have up to 50 meV left. The size correction (after Kumagai and Oba) uses a static permittivity of 5.9 to 6.0 by axis.", "Only the nearest neighbours are listed, so longer bonds may be left out.", "In our tests on seven alkali halides, DD-RSH-CAM's gap was within 0.45 eV of the measured one in five, and 0.8 and 1.3 eV too wide in the two fluorides. So this gap may be too wide, and levels may lie nearer one edge or both than is given.", "The remaining notes are on the crystal's structure and ground state.", "r²SCAN puts Cu's and Ag's filled d levels too high, so such a compound's gap is typically 1 to 2 eV too narrow, and can close."], "structure": {"cell": {"a": 5.159, "c": 10.248}, "sites": [["Ag", "2b", 0, 0, 0], ["Zn", "2c", "1/3", "2/3", 0.25], ["Al", "2d", "2/3", "1/3", 0.25], ["F", "12i", 0.0313, 0.3894, 0.6501]], "relaxed_in": "r²SCAN", "starting_structure": "a calculated one from the Alexandria database"}, "values": {"host_band_gap_eV": 8.69, "stable_charges": [1, 0, -1], "transition_levels": [{"charges": "+1/0", "above_valence_band_eV": 6.67, "below_conduction_band_eV": 2.01}, {"charges": "0/-1", "above_valence_band_eV": 7.52, "below_conduction_band_eV": 1.17}]}, "ground_state": {"method": "r²SCAN", "program": "our DFT code", "energy_above_hull_meV_per_atom": 32, "magnetic_order": "none"}, "notes_on_the_results": {"notes": ["VASP then ran DD-RSH-CAM on three of the defect's structures and on the perfect cell, with the atoms held. Those are the states that were stable in r²SCAN or might become so, and the hybrid hasn't tested any other charge. The valence-band top is the perfect cell's highest level, moved by r²SCAN's step from its k-point to the true top, and the gap of 8.7 eV is DD-RSH-CAM's by our DFT code. DD-RSH-CAM's share of exact exchange falls from 100% at short range to 45% at long range, which is the inverse of the crystal's electronic permittivity, and is half way between at 0.3 Å.", "As the Fermi level rises through the gap, the defect's charge goes from +1 to 0, then −1. (+1/0) lies 6.67 eV above the valence-band top and 2.01 eV below the conduction-band bottom. (0/−1) lies 7.52 eV above the valence-band top and 1.17 eV below the conduction-band bottom.", "Counting from the valence-band top, the study from r²SCAN's energies, in HSE06's gap of 4.6 eV, has (+1/0) at 3.64 eV; (0/−1) at 4.25 eV. That puts (+1/0) 1.01 eV and (0/−1) 0.40 eV below HSE06's conduction-band bottom.", "At a charge of +1, it has 6 F at 2.18 Å, where Ag had 6 F at 2.47 Å. At a charge of 0, with one unpaired electron and 75% of the atoms' spin on one Zn, it has 6 F at 2.42 Å, where Ag had 6 F at 2.47 Å. At a charge of −1, it has 6 F at 2.54 Å, where Ag had 6 F at 2.47 Å."], "on_the_method": {"known_error": "This sort of defect wasn't checked systematically, but donors' levels deeper than 0.1 eV were 0.4 eV from measured ones on average, and anion vacancies' 0.2 eV."}}, "run_times": {"this_property": ["Our DFT code, r²SCAN DFPT permittivity and Born charges with their ground state (18 atoms, 48 k-points, further k-points of its own for the field's response): 20 s on 16 vCPUs (AMD EPYC).", "Our DFT code, RPA@r²SCAN dielectric matrix at one q-point with its ground state (18 atoms, 4 k-points, 986 empty bands, 150 eV screening cutoff): 27 s on 16 vCPUs (Intel Xeon).", "Our DFT code, DD-RSH-CAM single point (18 atoms, 32 k-points): 49 s on 16 vCPUs (Intel Xeon).", "Our DFT code, DD-RSH-CAM's screened stand-in single point with band energies (18 atoms, 32 k-points, bands at 2 k-points): 57 s on 16 vCPUs (Intel Xeon).", "Our DFT code, r²SCAN single point, 2 runs (18 atoms): 7 s (48 k-points) and 13 s (196 k-points) on 4 vCPUs (AMD EPYC).", "Our DFT code, HSE06 single point with band energies (18 atoms, 32 k-points, bands at 2 k-points): 34 s on 16 vCPUs (Intel Xeon).", "Our DFT code, r²SCAN single point with band energies (18 atoms, 108 k-points, bands at 4 k-points): 12 s on 4 vCPUs (AMD EPYC).", "Our DFT code, r²SCAN DFPT Γ-point phonons, permittivity and Born charges with their ground state (18 atoms, 48 k-points, further k-points of its own for the field's response): 45 s on 16 vCPUs (AMD EPYC).", "pydefect, finite-size charge corrections, 11 runs: 2 to 3 s each on 4 vCPUs (AMD EPYC), summing to 27 s.", "Its runs, timed or not, include those on the perfect crystal, and the semilocal search for the defect's structures."]}}